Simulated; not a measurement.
{"formula": "CuCo4InSe8", "space_group": "F-43m", "property": "relaxed structure and formation energy", "method": {"name": "r²SCAN", "program": "dft", "known_error": "On compounds other than oxides and halides in our tests, it missed measured formation enthalpies by 0.06 eV per atom and volumes by 1.6% on average. Its competing phases and elements may have used one too. Put on one zero, their energies agreed within 0.13 meV per atom in nine of ten, but about one magnetic run in fifty ended in another state."}, "notes": ["A learned potential took the relaxation's first steps, and DFT finished it. No distortion of lower symmetry was looked for, except any that an order of spins or orbitals brings, so the crystal may be unstable against one.", "The hull is built from a list of measured and predicted phases of these elements, in the same method. Most of those were relaxed by a learned potential and then loosely by DFT, which in a few left the potential's cell as it was.", "In our tests the cohesive energies of 22 transition metals missed by 0.4 eV per atom on average, and a compound carries its elements' errors in proportion.", "A label such as Se1 counts that element's sites, in the structure's order.", "Our list of phases has no other structure of this formula, so none was compared.", "r²SCAN puts Cu's and Ag's filled d levels too high, so such a compound's gap is typically 0.6 to 1.1 eV too narrow, and can close."], "caution": "Some of these results are doubtful; see the notes after them.", "structure": {"cell": {"a": 10.216}, "sites": [["Cu", "4a", 0, 0, 0], ["Co", "16e", 0.6277, 0.6277, 0.6277], ["In", "4c", 0.25, 0.25, 0.25], ["Se", "16e", 0.3935, 0.3935, 0.3935], ["Se", "16e", 0.8612, 0.8612, 0.8612]], "relaxed_in": "r²SCAN", "before_relaxation": {"source": "a calculated one, made by putting other elements into a structure from the Materials Project or the Crystallography Open Database and relaxing it with the learned potential PET-OMat", "space_group": "F-43m", "cell": {"a": 10.294}, "sites": [["Cu", "4a", 0, 0, 0], ["Co", "16e", 0.6274, 0.6274, 0.6274], ["In", "4c", 0.25, 0.25, 0.25], ["Se", "16e", 0.395, 0.395, 0.395], ["Se", "16e", 0.86, 0.86, 0.86]]}}, "values": {"formation_energy_eV_per_atom": -0.383, "energy_above_hull_meV_per_atom": 29, "cohesive_energy_eV_per_atom": 3.63, "band_gap_eV": 0.35, "gap_is_direct": false, "least_direct_gap_eV": 0.73, "density_g_per_cm3": 6.52, "volume_Å3_per_atom": 19.04, "magnetic_order": "none", "dimensions_of_bonding": 3, "is_polar": false, "nearest_neighbours_Å": {"Co–Se": 2.39, "Cu–Se": 2.46, "In–Se": 2.54}, "neighbours": {"Cu": "4 Se at 2.46 Å [CuSe₄ tetrahedron]", "Co": "6 Se (3 at 2.39 and 3 at 2.41 Å) [CoSe₆ octahedron, angles 79 to 98°]", "In": "4 Se at 2.54 Å [InSe₄ tetrahedron]", "Se1": "3 Co at 2.41 Å and 1 In at 2.54 Å", "Se2": "3 Co at 2.39 Å and 1 Cu at 2.46 Å"}, "shortest_distances_of_other_pairs_Å": {"Co–Co": 3.54}, "lowest_mixture_of_other_formulas": [{"formula": "CuCo5Se8", "space_group": "F-43m", "share_of_atoms": 0.8, "formation_energy_eV_per_atom": -0.351, "structure_is_from": "OQMD"}, {"formula": "CuIn5Se8", "space_group": "C2", "share_of_atoms": 0.2, "formation_energy_eV_per_atom": -0.659, "structure_is_by_analogy": true}], "energy_above_that_mixture_meV_per_atom": 29}, "notes_on_the_results": {"notes": ["With a gap as narrow as this crystal's, r²SCAN can put the wrong valley lowest, as it does in Ge.", "Through its 4 Se, Cu shares corners with 12 Co. Through its 6 Se, Co shares edges with 6 Co, and corners with 3 Cu and 3 In. Through its 4 Se, In shares corners with 12 Co.", "The formation energy is relative to fcc Cu, ferromagnetic fcc Co (lower in r²SCAN than its usual form), tetragonal In and trigonal Se.", "No lower state came from starting with parallel or opposed spins.", "The band gap is indirect, from Γ to X. The least direct gap lies at a point near k = (0.72, 0, 0). Here k is in the reciprocal axes of the conventional cell."]}, "run_times": {"relaxation_and_ground_state": ["The learned potential PET-OMat, first guess at the structure, which DFT may not use (14 atoms): 14 s on 4 vCPUs (Intel Xeon).", "r²SCAN single point, 8 runs (14 atoms): from 10 s (5×5×5 k-mesh) to 82 s (128 k-points, spin-polarised, light settings) on 4 vCPUs, summing to 3.4 min.", "r²SCAN single point, 4 runs (spin-polarised, light settings): from 31 s (14 atoms, 5×5×5 k-mesh) to 94 s (28 atoms, 64 k-points) on 16 vCPUs, summing to 3.9 min.", "r²SCAN relaxation (14 atoms, 4×4×4 k-mesh, 5 steps): 21 s on 4 vCPUs (Intel Xeon Platinum 8375C).", "r²SCAN single point with band energies, 2 runs (14 atoms, 5×5×5 k-mesh): 18 s (bands at 33 k-points) and 23 s (bands at 13 k-points) on 4 vCPUs.", "Together these used 82 vCPU-minutes."]}}